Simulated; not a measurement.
{"material": "amorphous SiO₂/largely crystalline HfO₂ with an oxide layer of 50% Ba and 50% Rb", "family": "dipole layers between amorphous silica and largely crystalline hafnia", "design": {"dopant": "Ba", "codopant": "Rb", "share": 50}, "added_cations_1e14_per_cm2": {"Ba": 3.63, "Rb": 3.63}, "method": "Learned potentials made this structure. NEP89 quenched the two films, and PET-MAD relaxed them, and then, with every mass set to 25 u, melted the middle of the stack at 5000 K, held it at 3200 K for 4.5 ps, cooled it to 1400 K in 9 ps and then to 100 K, and relaxed it. r²SCAN at 500 eV (PAW, Γ point, dipole correction) then relaxed it for up to 12 steps, towards 0.12 eV/Å. Atoms tagged 0 stayed where the potentials put them, and those tagged 2 moved as one body. The undoped stacks' and crystalline oxides' values were calculated beforehand in the DFT code, with the same PAW files. A threshold shift is the vacuum step of a blank, which is the same stack with a layer of HfO₂, less this stack's.", "check_against_measurements": "This method missed its check: for six elements, differences between mean shifts were 0.32 V off, where 0.25 was allowed and predicting no change gives 0.44. That supports a large change's direction, and not its size. The other quantities are unchecked. No measured shift was compared for Ba. No measured shift was compared for Rb.", "limits": "There is no silicon channel, gate metal or fixed charge, and the layer was put at the interface by hand. The potentials have no explicit long-range electrostatics. PET-MAD's energies favour large dipoles more than r²SCAN's do, so it probably exaggerates differences between layers. The slab's free faces can set its gap. The melt's height is fixed by an assumed volume for each oxide, which the added thickness mostly repeats.", "note": "This is one small glass. Its step scatters from glass to glass by 0.6 to 1.2 V, depending on the layer, so only the mean of many is a prediction. A state's shares are as the DFT code divides it among the atoms, and another division would give other shares.", "zero_of_the_shifts": "The blank only adds HfO₂ to HfO₂, which should shift nothing, yet its vacuum step lies 0.26 ± 0.05 V from that of the stack with no layer, for an unknown cause. So the zero of these shifts is unsure by about that much, and those from the blank were mostly more negative than the measured ones.", "threshold_shift_of_all_cells_V": {"mean": -1.64, "standard_error": 0.106, "cells": 126, "mean_from_the_stack_with_no_layer": -1.378}, "r2SCAN": {"vacuum_step_hafnia_less_silica_eV": 2.156, "slab_gap_eV": 2.077, "highest_filled_state_shares": {"O": 0.94, "Si": 0.0, "Hf": 0.04, "Rb": 0.01, "Ba": 0.02}, "lowest_empty_state_shares": {"O": 0.65, "Si": 0.34, "Hf": 0.0, "Rb": 0.01, "Ba": 0.0}, "threshold_shift_V": -3.573, "largest_force_left_eV_per_angstrom": 0.109, "dopants": {"Ba": {"effective_coordination_number": 4.56, "oxygen_bond_angstrom": 2.584, "share_of_its_oxygens_on_Si": 0.35, "share_of_its_oxygens_on_Hf": 0.65}, "Rb": {"effective_coordination_number": 6.03, "oxygen_bond_angstrom": 2.914, "share_of_its_oxygens_on_Si": 0.64, "share_of_its_oxygens_on_Hf": 0.36}}, "Si_O_Si_bridges": 46, "oxygens_on_one_Si": 4, "O_O_bonds": 0}, "structure_from_the_learned_potentials": {"cell_angstrom": [10.5, 10.5, 30.0], "elements": "O O O O O O Si O O O O O Si Si O O Si O O Si O O Si Si O O O Si O Si Si O O O O O Si O O O Si O O Si Si Si O Si Si Si Si Si O O Si Si O O O O O Si O O Si O O O O O O O Hf O Hf Hf O Hf Hf Hf O Hf O O O O O O O Hf Hf O Hf Hf O O O O Hf O O O Hf O O O O Hf O O O O O Hf O O O Hf Hf Hf O Hf O O O Hf Hf O O O O O O O O O O Hf Hf O O O Hf O Rb O O O O O Rb Ba Ba Ba Rb O Ba Rb", "tags": "11011101000011110100001111110101011001101010001011111001111110011000000121112121222212212121211121221121211211122111211112222122112212222121112211111111111111", "positions_angstrom": [[9.134, 3.425, 11.738], [3.17, 8.472, 11.529], [5.738, 10.232, 6.498], [6.462, 5.278, 12.933], [1.734, 6.157, 12.477], [3.848, 0.473, 11.098], [6.43, 6.566, 7.726], [10.146, 7.199, 13.586], [1.25, 0.537, 7.611], [0.655, 1.933, 5.49], [3.642, 8.702, 6.936], [6.142, 5.999, 9.248], [6.483, 3.733, 13.454], [4.9, 6.47, 10.223], [10.064, 1.369, 9.298], [4.186, 6.402, 13.477], [0.728, 7.141, 8.127], [2.226, 1.866, 9.671], [9.621, 7.134, 5.58], [8.644, 1.46, 8.465], [10.139, 5.967, 7.884], [3.02, 0.403, 5.818], [3.219, 5.412, 12.534], [8.927, 0.578, 13.349], [5.774, 9.655, 11.988], [8.002, 3.772, 14.141], [8.346, 8.574, 12.168], [0.79, 6.012, 13.838], [0.461, 9.756, 5.385], [5.697, 6.669, 12.97], [0.999, 1.764, 8.647], [3.863, 5.445, 10.976], [2.16, 6.698, 7.474], [1.148, 7.298, 9.7], [6.638, 2.81, 12.07], [4.944, 6.432, 7.011], [1.363, 0.512, 5.994], [7.794, 2.331, 9.605], [7.538, 10.357, 13.906], [7.773, 0.113, 8.239], [3.113, 0.454, 9.68], [8.379, 9.39, 6.068], [6.42, 7.881, 13.814], [7.14, 9.61, 7.125], [4.124, 10.233, 6.875], [3.674, 7.267, 7.646], [3.688, 9.999, 13.629], [10.28, 2.947, 6.475], [9.894, 8.533, 12.713], [6.987, 9.146, 12.901], [1.782, 8.493, 10.657], [7.95, 2.366, 11.223], [0.04, 4.516, 13.694], [0.056, 8.493, 7.531], [9.87, 8.713, 6.078], [4.124, 9.724, 12.158], [9.672, 1.936, 13.898], [10.036, 9.915, 13.6], [3.035, 3.991, 13.139], [0.504, 8.776, 11.594], [8.512, 0.936, 11.803], [9.252, 5.818, 6.528], [8.962, 2.128, 7.013], [5.684, 7.192, 11.431], [9.369, 3.492, 13.368], [9.746, 4.379, 5.884], [3.961, 7.389, 9.242], [6.796, 8.162, 7.789], [7.65, 5.815, 6.933], [4.055, 0.388, 8.369], [0.745, 3.134, 7.791], [2.025, 9.752, 9.663], [5.204, 6.651, 23.085], [7.326, 4.493, 19.424], [5.154, 0.254, 19.002], [8.784, 5.82, 18.854], [5.203, 2.767, 24.558], [7.021, 8.344, 20.492], [3.453, 4.063, 24.188], [1.724, 0.214, 18.912], [1.704, 2.767, 24.56], [6.954, 9.314, 24.186], [10.454, 0.284, 22.8], [6.953, 2.813, 22.604], [7.065, 9.709, 18.952], [5.206, 8.019, 24.556], [5.203, 10.459, 24.61], [2.655, 4.034, 18.577], [3.451, 2.812, 22.603], [1.624, 5.52, 19.468], [3.453, 9.313, 24.186], [3.442, 9.402, 18.737], [6.951, 4.063, 24.188], [0.106, 2.862, 20.537], [6.991, 7.075, 18.832], [1.742, 4.159, 20.948], [3.453, 0.285, 22.796], [3.453, 1.485, 18.924], [8.701, 6.649, 23.086], [10.457, 8.063, 22.6], [10.349, 9.594, 18.834], [8.747, 9.5, 20.772], [10.454, 9.311, 24.187], [1.722, 1.597, 20.931], [3.454, 5.536, 22.799], [8.62, 0.579, 17.111], [5.185, 9.382, 20.581], [1.703, 6.649, 23.084], [8.679, 1.973, 20.842], [0.067, 1.624, 18.983], [4.992, 4.116, 20.301], [8.704, 8.018, 24.557], [8.703, 10.46, 24.615], [6.726, 2.904, 20.504], [10.242, 4.418, 19.336], [8.725, 5.413, 17.01], [10.454, 2.811, 22.606], [8.771, 0.435, 19.054], [10.436, 8.324, 20.459], [3.335, 2.919, 20.337], [0.116, 6.923, 18.894], [5.204, 1.4, 23.085], [3.454, 8.062, 22.601], [1.703, 5.209, 24.611], [5.203, 5.209, 24.613], [5.399, 5.722, 19.121], [1.703, 1.399, 23.088], [8.705, 2.768, 24.561], [8.728, 6.907, 20.894], [5.13, 1.643, 20.958], [8.7, 5.209, 24.614], [6.952, 5.535, 22.798], [5.288, 6.899, 20.946], [6.957, 8.064, 22.6], [1.703, 8.017, 24.555], [6.956, 0.287, 22.798], [1.704, 10.458, 24.613], [3.47, 8.205, 20.419], [10.452, 4.063, 24.19], [1.691, 0.164, 16.949], [3.454, 6.621, 19.045], [1.707, 6.878, 21.002], [8.705, 1.4, 23.089], [10.451, 5.535, 22.8], [0.856, 4.556, 10.353], [5.365, 5.124, 17.273], [5.298, 10.454, 17.04], [1.722, 9.35, 20.566], [5.505, 3.303, 14.586], [6.767, 1.744, 18.918], [2.048, 1.57, 13.262], [3.422, 9.201, 16.092], [3.486, 4.397, 15.954], [7.197, 9.064, 16.566], [0.24, 2.673, 16.64], [1.547, 6.142, 15.2], [7.15, 3.284, 16.794], [0.075, 8.264, 16.486]]}, "structure_after_r2SCAN": {"cell_angstrom": [10.5, 10.5, 30.0], "elements": "O O O O O O Si O O O O O Si Si O O Si O O Si O O Si Si O O O Si O Si Si O O O O O Si O O O Si O O Si Si Si O Si Si Si Si Si O O Si Si O O O O O Si O O Si O O O O O O O Hf O Hf Hf O Hf Hf Hf O Hf O O O O O O O Hf Hf O Hf Hf O O O O Hf O O O Hf O O O O Hf O O O O O Hf O O O Hf Hf Hf O Hf O O O Hf Hf O O O O O O O O O O Hf Hf O O O Hf O Rb O O O O O Rb Ba Ba Ba Rb O Ba Rb", "tags": "11011101000011110100001111110101011001101010001011111001111110011000000121112121222212212121211121221121211211122111211112222122112212222121112211111111111111", "positions_angstrom": [[9.152, 3.505, 11.66], [3.163, 8.501, 11.513], [5.738, 10.232, 6.498], [6.606, 5.382, 12.915], [1.793, 6.262, 12.472], [3.826, 0.491, 11.118], [6.43, 6.566, 7.726], [10.144, 7.272, 13.509], [1.25, 0.537, 7.611], [0.655, 1.933, 5.49], [3.642, 8.702, 6.936], [6.142, 5.999, 9.248], [6.52, 3.817, 13.394], [4.911, 6.487, 10.238], [10.066, 1.351, 9.282], [4.255, 6.37, 13.474], [0.728, 7.141, 8.127], [2.242, 1.876, 9.634], [9.621, 7.134, 5.58], [8.644, 1.46, 8.465], [10.139, 5.967, 7.884], [3.02, 0.403, 5.818], [3.24, 5.43, 12.546], [8.984, 0.672, 13.282], [5.771, 9.717, 11.955], [8.037, 3.727, 14.073], [8.332, 8.653, 12.115], [0.797, 6.11, 13.795], [0.461, 9.756, 5.385], [5.754, 6.724, 12.971], [0.999, 1.764, 8.647], [3.895, 5.453, 10.983], [2.16, 6.698, 7.474], [1.16, 7.299, 9.688], [6.637, 2.927, 11.979], [4.944, 6.432, 7.011], [1.363, 0.512, 5.994], [7.8, 2.375, 9.551], [7.576, 10.469, 13.833], [7.773, 0.113, 8.239], [3.117, 0.463, 9.7], [8.379, 9.39, 6.068], [6.435, 7.976, 13.787], [7.14, 9.61, 7.125], [4.124, 10.233, 6.875], [3.674, 7.267, 7.646], [3.737, 9.907, 13.676], [10.28, 2.947, 6.475], [9.879, 8.602, 12.651], [6.992, 9.238, 12.872], [1.78, 8.511, 10.647], [7.958, 2.453, 11.175], [0.027, 4.636, 13.609], [0.056, 8.493, 7.531], [9.87, 8.713, 6.078], [4.117, 9.744, 12.177], [9.803, 2.003, 13.773], [10.049, 9.972, 13.538], [2.924, 4.002, 13.063], [0.462, 8.827, 11.504], [8.521, 1.022, 11.744], [9.252, 5.818, 6.528], [8.962, 2.128, 7.013], [5.687, 7.239, 11.42], [9.419, 3.544, 13.292], [9.746, 4.379, 5.884], [3.961, 7.389, 9.242], [6.796, 8.162, 7.789], [7.65, 5.815, 6.933], [4.055, 0.388, 8.369], [0.745, 3.134, 7.791], [2.043, 9.751, 9.629], [5.149, 7.016, 22.977], [7.254, 4.884, 19.324], [5.095, 0.616, 18.913], [8.726, 6.2, 18.767], [5.149, 3.132, 24.451], [6.982, 8.738, 20.403], [3.399, 4.428, 24.081], [1.666, 0.535, 18.746], [1.649, 3.132, 24.453], [6.9, 9.679, 24.078], [10.399, 0.649, 22.692], [6.899, 3.178, 22.496], [7.027, 10.126, 18.87], [5.152, 8.384, 24.448], [5.149, 10.824, 24.503], [2.534, 4.402, 18.424], [3.397, 3.177, 22.496], [1.558, 5.887, 19.373], [3.399, 9.678, 24.078], [3.419, 9.762, 18.688], [6.897, 4.428, 24.08], [0.069, 3.212, 20.438], [6.955, 7.478, 18.712], [1.704, 4.52, 20.829], [3.399, 0.65, 22.689], [3.38, 1.853, 18.764], [8.647, 7.014, 22.978], [10.403, 8.428, 22.492], [10.247, 9.956, 18.688], [8.707, 9.892, 20.68], [10.4, 9.676, 24.08], [1.678, 1.957, 20.823], [3.4, 5.9, 22.691], [8.532, 1.084, 17.017], [5.145, 9.756, 20.496], [1.649, 7.014, 22.976], [8.623, 2.341, 20.669], [0.071, 2.001, 18.839], [4.913, 4.477, 20.144], [8.65, 8.383, 24.449], [8.649, 10.825, 24.508], [6.646, 3.281, 20.4], [10.163, 4.793, 19.278], [8.718, 5.732, 16.922], [10.4, 3.176, 22.498], [8.738, 0.844, 18.962], [10.371, 8.699, 20.356], [3.274, 3.25, 20.239], [0.065, 7.29, 18.776], [5.15, 1.765, 22.978], [3.4, 8.427, 22.494], [1.649, 5.574, 24.504], [5.149, 5.574, 24.505], [5.368, 6.11, 19.038], [1.649, 1.764, 22.98], [8.65, 3.133, 24.453], [8.675, 7.282, 20.767], [5.051, 2.015, 20.834], [8.646, 5.574, 24.507], [6.898, 5.9, 22.691], [5.237, 7.265, 20.816], [6.903, 8.428, 22.493], [1.649, 8.382, 24.447], [6.902, 0.652, 22.69], [1.65, 10.823, 24.506], [3.418, 8.558, 20.344], [10.398, 4.428, 24.082], [1.723, 0.256, 16.797], [3.404, 7.006, 18.913], [1.663, 7.254, 20.885], [8.651, 1.765, 22.981], [10.397, 5.9, 22.693], [1.042, 4.465, 10.493], [5.316, 5.572, 17.152], [5.203, 10.722, 16.941], [1.648, 9.723, 20.409], [5.48, 3.46, 14.494], [6.643, 2.154, 18.795], [2.462, 1.611, 14.304], [3.472, 9.082, 16.272], [3.482, 4.592, 16.028], [7.199, 9.486, 16.515], [0.106, 3.464, 16.674], [1.515, 6.238, 15.179], [7.11, 3.628, 16.746], [0.018, 8.541, 16.358]]}, "run_times": ["melt and quench of 2 cells with the learned potential PET-MAD, 64 runs (158 atoms): 2,030 to 7,822 s each on 4 vCPUs (AMD EPYC, Intel Xeon).", "r²SCAN relaxation, 126 runs (158 atoms): 132 to 1,208 s each on 16 vCPUs (AMD EPYC, Intel Xeon).", "HSE06 single point, 4 runs (158 atoms): 403 to 913 s each on 16 vCPUs (AMD EPYC, Intel Xeon)."]}